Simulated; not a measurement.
{"formula": "CsNiGaF6", "space_group": "Imma", "property": "effective masses", "method": {"name": "r²SCAN+U without spin–orbit coupling or phonons, as the bare bands' conductivity masses, averaged over each edge's carriers at 300 K", "program": "The DFT code and BoltzTraP2 26.3.1"}, "notes": ["A carrier's mass is the harmonic mean over directions.", "The distance to the next band is the least at one k-point, among the states within 0.1 eV of the edge.", "The moments are held in their order, which a real crystal may have lost at 300 K. Another order, even of nearly the same energy, can halve or double a heavy mass.", "Values are capped at 50 mₑ. A heavier mass is only rough, and the interpolation's noise can make it far too light.", "These masses can depend strongly on the U, and with the same U two codes differed by a quarter in one of our tests. Real carriers in such a crystal may hop as small polarons, which are left out.", "The remaining notes are on the crystal's structure and ground state.", "In our tests on five chlorides and bromides, the gap in r²SCAN with a U was up to 1.5 eV too narrow. We have tested no fluoride, whose gap may be several eV too narrow.", "r²SCAN+U can choose the wrong magnetic order, or give one to a crystal that really has none."], "caution": "Some of these results are doubtful; see the notes after them.", "values": {"electron_mass_mₑ": 1.1, "electron_masses_by_direction_mₑ": {"along b": 0.99, "along c": 1.1, "along a": 1.4}, "electron_density_of_states_mass_mₑ": 0.91, "effective_density_of_conduction_states_at_300_K_per_cm3": 2.2e+19, "conduction_bottom_at": "Γ", "distance_to_the_next_conduction_band_of_its_spin_eV": 0.12, "hole_mass_mₑ": 5.1, "hole_masses_by_direction_mₑ": {"along a": 1.8, "along c": "over 50", "along b": "over 50"}, "hole_density_of_states_mass_mₑ": 11, "effective_density_of_valence_states_at_300_K_per_cm3": 9.4e+20, "valence_top_at": "Γ", "distance_to_the_next_valence_band_of_its_spin_eV": 0.09}, "structure": {"cell": {"a": 7.243, "b": 7.285, "c": 10.254}, "sites": [["Cs", "4e", 0, 0.25, 0.6211], ["Ni", "4c", 0.25, 0.25, 0.25], ["Ga", "4a", 0, 0, 0], ["F", "4e", 0, 0.25, 0.3261], ["F", "4e", 0, 0.25, 0.9396], ["F", "16j", 0.1854, 0.0485, 0.1225]], "relaxed_in": "r²SCAN+U (U = 2.4 eV on Ni)", "starting_structure": "a calculated one from the Materials Project"}, "ground_state": {"method": "r²SCAN+U", "program": "dft", "energy_above_hull_meV_per_atom": 0, "magnetic_order": "antiferromagnetic"}, "notes_on_the_results": {"notes": ["Holes, whose edge lies at Γ: 1.77 mₑ along a, 79 along c and 130 along b, with a harmonic mean of 5.13. Their density-of-states mass, with all bands and valleys, is 11.2 mₑ. At the edge's own wavevector, the next band of its spin lies 0.15 eV lower. Among the states within 0.1 eV of the edge, that vertical distance falls to about 0.09 eV."], "on_the_method": {"known_error": "We have no test on magnets or on bands as narrow as its holes', whose masses depend strongly on the functional and the U, and whose real carriers often hop as small polarons."}}, "run_times": {"this_property": ["r²SCAN+U single point with band energies, 5 runs (18 atoms, 5×5×5 k-mesh, spin-polarised): from 15 s (bands at 57 k-points) to 75 s (bands at 320 k-points) on 16 vCPUs, summing to 3.3 min.", "BoltzTraP2, band interpolation and Boltzmann transport (18 atoms, 10 bands, 579 irreducible k-points): 7 s on 4 vCPUs (Intel Xeon).", "Together these used 54 vCPU-minutes."]}}